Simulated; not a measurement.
{"formula": "CrNi14Pt", "space_group": "P4/mmm", "property": "magnetic ground state among collinear orders", "method": {"name": "r²SCAN", "program": "dft", "known_error": "On metals of V to Ni other than oxides and halides in our tests, it told rightly whether a magnet has a net moment or is an antiferromagnet in 82 of 96, made strong magnets' net moments 14% too large on average, and gave moments to 13 of 22 that have no magnetic order. Its competing phases and elements may have used any of our builds. Put on one zero, their energies agreed within 0.13 meV per atom in nine of ten, but about one magnetic run in fifty ended in another state."}, "notes": ["The moments are spins alone, and a site's is that within a sphere whose radius is about 0.4 of its atom's shortest bond.", "A label such as Ni1 counts that element's sites, in the structure's order.", "The values with spin–orbit coupling rest on a further run, with no atom moved and the spins started along c. All the others leave it out.", "Moments that are too large can reverse the polarisation's sign, as they do in iron.", "r²SCAN puts the magnetic metals Cr, Fe and Co too low in energy beside many of their compounds, so one that has been made can seem unstable, most of all where that element is among its competing phases.", "In our tests r²SCAN made most magnetic metals' net moments too large, a few by over half. A weak moment can be several times too large, and even a large one may not be real."], "caution": "Some of these results are doubtful; see the notes after them.", "structure": {"cell": {"a": 5.002, "c": 7.078}, "sites": [["Cr", "1a", 0, 0, 0], ["Ni", "1b", 0, 0, 0.5], ["Ni", "1d", 0.5, 0.5, 0.5], ["Ni", "2e", 0, 0.5, 0.5], ["Ni", "2f", 0, 0.5, 0], ["Ni", "8r", 0.2488, 0.2488, 0.2592], ["Pt", "1c", 0.5, 0.5, 0]], "relaxed_in": "r²SCAN", "starting_structure": "a calculated one from the Alexandria database"}, "values": {"magnetic_order": "ferromagnetic", "kind_of_order_is_decided_in_this_method": true, "net_moment_μB_per_formula_unit": 13.61, "magnetisation_T": 0.9, "site_moments_μB": {"Cr": 2.89, "Ni1": 0.87, "Ni2": 0.89, "Ni3": 0.83, "Ni4": 0.67, "Ni5": 0.78, "Pt": 0.4}, "spin_polarisation_at_fermi_level_percent": -55, "with_spin_orbit": {"sizes_of_spin_moments_μB": {"Cr": 2.87, "Ni": {"from": 0.66, "to": 0.91}, "Pt": 0.38}, "net_spin_moment_μB_per_formula_unit": 13.61}, "without_it_on_the_same_k_points": {"sizes_of_spin_moments_μB": {"Cr": 2.87, "Ni": {"from": 0.67, "to": 0.91}, "Pt": 0.39}, "net_spin_moment_μB_per_formula_unit": 13.74}, "list_of_orders": [{"order": "parallel spins", "energy_meV_per_magnetic_atom": 0}, {"order": "parallel spins on Cr with Ni1, Ni2, Ni3, Ni4 and Ni5 opposed", "energy_meV_per_magnetic_atom": 6.9}, {"order": "spins opposed in none of the Cr–Cr pairs at 5.00 Å and 1/6 at 7.07 Å", "energy_meV_per_magnetic_atom": 23}, {"order": "spins opposed in none of the Cr–Cr pairs at 5.00 Å and 1/3 at 7.07 Å", "energy_meV_per_magnetic_atom": 45}, {"order": "spins opposed in all of the Cr–Cr pairs at 5.00 Å and none at 7.07 Å", "energy_meV_per_magnetic_atom": 78}]}, "ground_state": {"method": "r²SCAN", "program": "dft", "energy_above_hull_meV_per_atom": 64}, "notes_on_the_results": {"notes": ["By their coarse meshes of k-points, the list's energies can be several meV off.", "The polarisation is averaged over about 0.1 eV, and is negative since it favours the minority spin.", "This is the lowest state found from nine collinear starts. The list's distances and energies, per Cr or Ni atom, are from rougher runs with fewer k-points, on the structure relaxed from parallel spins. With the two compared states relaxed and with the full k-points, the best other state of short period (spins opposed in none of the pairs at 5.00 Å and 1/3 at 7.07 Å) lies 43 meV per Cr or Ni atom higher. An order that turns over less often, as with two layers up and two down, or unevenly, as with one spin in four, lies closer to parallel spins, at +23 meV per Cr or Ni atom in the rougher runs, but isn't counted as the best other state. The list leaves out further states, from +46 up."]}}